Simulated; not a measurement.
{"fragment": "CH2C(C)OH", "formula": "C3H3O", "face": "Ir(211)", "about": "Part of a network of reactions for the thermal atomic layer deposition of Ir on itself. The slab was cut from the crystal at rev-vdW-DF2's lattice (a = 3.859 Å), and is 8.5 Å thick, with its lowest 50% of atoms held. It has (111) terraces three atoms wide, between (100) steps. In rev-vdW-DF2's tests of this slab with Cl, CO and an adatom, a finer k-mesh than the energies' moved an energy of adsorption by up to 0.008 eV (0.4%), a wider cell (where the site was the same) by 0.009 eV (0.5%), and more held layers by 0.02 eV (1.2%), where the percentages are of those energies' mean size.", "method": "Plane-wave PAW DFT. rev-vdW-DF2 made the structures and vibrations, from starts that learned potentials proposed, and r²SCAN+rVV10, optB88-vdW and RPBE are single points on those structures. optB88-vdW is close kin to rev-vdW-DF2, so their agreement shows little, and RPBE has no dispersion, so it binds large fragments too weakly. A star marks what is adsorbed. Each fragment is alone in its cell on a clean face, where a film that grows is crowded and rough. Energies are electronic, with no zero-point energy unless they say so. The slab is Ir72, with its lowest 36 atoms held, in a cell of 1.09 nm² by 25 Å, with a dipole correction. Its k-mesh is 2×2 shifted for structures and 3×3 shifted for energies, which are extrapolated from a Gaussian smearing of 0.2 eV. Each energy had a search for lower electronic states. rev-vdW-DF2's also tested for a magnet, and the other methods have spin only where it found one. Free molecules and solids were relaxed in rev-vdW-DF2 too, in cells and meshes of their own, and each method has one cutoff for them and the slab. Atoms count as bonded within 1.22 times the sum of their covalent radii plus 0.1 Å, and hollows of different stacking aren't told apart. Wavenumbers are with the slab held still, so by the reduced mass the stretch of a bond to one of its atoms is too low, by up to about half where that atom is much the lighter.", "search": "The learned potential PET-MAD relaxed 112 starts, which were made by docking it at random sites. It then tried 64 changes to the lowest. Another learned potential relaxed 144 more starts. DFT relaxed 5 of the proposed structures.", "known_errors": ["Against 9 binding energies of H, O and small molecules on Ru, Rh and Ir, derived from measurements, the mean absolute error was 0.33 eV (29% of the mean size) in rev-vdW-DF2, 0.49 (43%) in r²SCAN+rVV10, 0.33 (29%) in optB88-vdW and 0.29 (25%) in RPBE. In rev-vdW-DF2, all of them were too strong. RPBE's error is mostly that of NH₃ and two alkanes, which it binds too weakly or not at all. In rev-vdW-DF2, 7 differences between them of over 0.2 eV (0.61 on average) were 25% off, and 100% had the right sign. So rev-vdW-DF2 missed our pass mark (0.2 eV and 25%, with differences under 50% off and 85% right in sign). Trends between faces are barely tested. No measured case had a halogen, a precursor or a large ligand, or was on Mo or a compound.", "A random 75 early fragments were searched again, about three times as hard and from another seed. In rev-vdW-DF2 that found a state over 0.1 eV lower (3% of a mean formation energy) in 6 of them, by at most 0.8 eV. The larger ones among them had had about 50 to 65 starts on PET-MAD, where later ones have 112."], "first_starts_that_became_something_else_on_PET-MAD": {"cyclo[C(OH)CCH2]*": 2}, "formation_energy_eV": {"reaction": "3 CH4(g) + H2O(g) → CH2C(C)OH* + 5.5 H2(g)", "rev-vdW-DF2": 2.48, "r²SCAN+rVV10": 2.58, "optB88-vdW": 2.65, "RPBE": 3.98, "range": "1.50 eV, 51% of their mean size (0.17 eV without RPBE)", "signs": "agree"}, "in_rev-vdW-DF2": {"bonded": "C to 3 Ir; C to 2 Ir; H to 1 Ir", "bonds_to_the_slab_Å": {"C1–Ir(s)": [1.98, 2.02, 2.08], "C3–Ir(s)": [2.16, 2.35], "H5–Ir(s)": [1.87]}, "own_bonds_Å": {"C1–C2": 1.44, "C2–C3": 1.45, "C3–H4": 1.1, "C3–H5": 1.19, "C2–O6": 1.33, "O6–H7": 0.99}, "bader_charge_e": -0.34, "bader_charges_e": {"C1": -0.37, "C2": 0.62, "C3": -0.2, "H4": 0.09, "H5": 0.03, "O6": -1.07, "H7": 0.56}, "work_function_eV": {"clean": 5.53, "with_it": 5.11}, "d_band_centre_of_the_bonded_atoms_when_clean_eV": -2.1, "largest_move_of_a_slab_atom_Å": 0.12, "wavenumbers_cm-1": "96 137 259 298 366 398 518 563 582 658 698 892 975 1093 1173 1317 1372 1450 2039 3016 3328", "poses_and_their_eV_above_it_on_the_structures_mesh": [["C to 3 Ir; C to 2 Ir; H to 1 Ir", 0.0], ["C to 3 Ir; C to 1 Ir (×2)", 0.0], ["C to 3 Ir; C to 1 Ir", 0.06], ["C to 4 Ir; C to 1 Ir", 0.13]], "structure_Å": "C1 0.00 0.00 0.14; C2 -0.80 -0.19 1.32; C3 -1.36 -1.49 1.65; H4 -1.90 -1.57 2.60; H5 -0.50 -2.30 1.74; O6 -1.02 0.82 2.16; H7 -0.68 1.65 1.74; Ir(s) 0.81 -1.24 -1.24; Ir(s) -1.35 0.54 -1.35; Ir(s) 1.16 1.41 -0.61; Ir(s) -2.82 -1.31 0.07; Ir(s) -0.67 -3.08 0.05"}, "run_times": ["a search for a fragment's poses with the learned potential PET-MAD (79 atoms): 470 s on 16 vCPUs (AMD EPYC).", "relaxations with a learned potential, and not DFT (79 atoms): 31 s on one shared H100.", "rev-vdW-DF2 relaxation of a slab, 6 runs (72 to 79 atoms): 37 to 380 s each on 16 vCPUs (AMD EPYC, Intel Xeon).", "rev-vdW-DF2 single point on a slab, with a search for lower electronic states, 4 runs (72 to 79 atoms): 23 to 1,937 s each on 16 vCPUs (AMD EPYC, Intel Xeon).", "r²SCAN+rVV10 single point on a slab, with a search for lower electronic states, 2 runs (72 to 79 atoms): 120 to 449 s each on 16 vCPUs (AMD EPYC, Intel Xeon).", "optB88-vdW single point on a slab, with a search for lower electronic states, 2 runs (72 to 79 atoms): 48 to 52 s each on 16 vCPUs (AMD EPYC).", "RPBE single point on a slab, with a search for lower electronic states, 2 runs (72 to 79 atoms): 37 to 73 s each on 16 vCPUs (AMD EPYC).", "rev-vdW-DF2 force constants of an adsorbate by finite differences in the DFT code, 2 runs (79 atoms): 522 to 664 s each on 16 vCPUs (AMD EPYC, Intel Xeon)."]}